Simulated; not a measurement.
{"material": "amorphous Nb₂O₅", "defect": "Zr in place of Nb", "method": "These results are calculated by density functional theory, in the hybrid HSE06 unless a key names another functional. The film is modelled by 6 periodic cells, with no surface, which were chosen from 8 for a low energy and a wide gap. First the learned potential PET-MAD-S 1.6 quenched them from the melt at about 60 K/ps, with springs to keep hot anions from pairing. r²SCAN then aged each by keeping whichever of over 100 local disturbances lowered it, and r²SCAN+rVV10 relaxed it to zero stress. Plain r²SCAN then relaxed its atoms once more. Each site is a random Nb atom of a cell. The film only relaxes about the defect, and isn't melted or annealed with it, so an impurity that was there during growth may be bonded otherwise. Our plane-wave PAW DFT code relaxed each charge at fixed volume and spin, first in r²SCAN (500 eV) from distorted starts and from the neighbouring charges' structures, and then in HSE06 (450 eV) from the best of those, at Γ. Spin–orbit coupling and zero-point motion are left out. Charged cells have Kumagai and Oba's correction, and vertical levels that of Gake et al., both in our own code, with the film's dielectric constants from perturbation theory in r²SCAN, at Γ in one to three of its cells.", "known_error": "In our tests, mostly on vacancies, H and main-group guests in oxides and nitrides, a site's thermodynamic level in HSE06 moved by 0.05 eV in VASP at the same structures (root mean square), by 0.2 in a cell four times as large, and by 0.2 with 60% more starts, which moved a mean of six sites by 0.1. Most hardly moved, and a few by 1 eV or more. Those starts moved HSE06's vertical levels by 0.4 eV, and formation energies in both HSE06 and r²SCAN by 0.2, apart from two sites in Si₃N₄. Where we compared them, HSE06's gaps of such cells lay from about 1.5 eV under measured ones (SiO₂ and AlN) to about 1 over (Nb₂O₅), so whether a level near an edge is in a real film's gap isn't settled.", "check_against_measurements": "In HSE06, eleven vertical levels in amorphous oxides were 0.9 eV from measured absorption, photoemission and detrapping energies (root mean square), which misses our bar of 0.6, though an absorption also has the attraction that these leave out. The error in a change was 1.2 eV, against 2.1 for predicting none. HSE06's thermodynamic levels in two silicate glasses failed against redox potentials in melts: under 80% of pairs were in order, and changes were worse than predicting none. A melt compensates each charge and these cells don't, and the errors follow the defect's charge, by about 1 eV for each unit.", "warnings": ["Some of these results are doubtful; see the notes after them."], "definitions": "A level is the Fermi level at which two relaxed charges are equal in energy, whatever barrier lies between them. A vertical level keeps the atoms of its first charge, and has no attraction between electron and hole. Each method's edges are its own highest filled and lowest empty levels of the same cell with nothing added. They can be tail states, and they and the film's own traps can lie on the miscoordinated atoms that a fast quench leaves. U is the level at which a charge gains an electron less that at which it loses one. It is given only at sites where every carrier is on or beside the defect, and the spin on the Zr changes in both steps with no bond between anions made or broken, so its mean needn't be the difference of the mean levels. A carrier counts as spread if under about half of it lies in a sphere of 15 atoms' volume. So small a cell can't hold a shallow, hydrogen-like state. A state with no unpaired electron is spin-restricted. Each method has its own state of each charge, which is the lowest that it found, except that one with a spread carrier has to be 0.7 eV lower to count, and one with a carrier trapped elsewhere 0.5 eV. Charges that weren't tried can be lower, as the film itself can trap further carriers. A bond is any contact within 0.45 Å of the covalent radii's sum that no third atom bridges at over 80°. Formation energies have the Fermi level at the method's own valence edge, and exchange atoms with ω-Zr and bcc Nb. They leave out what the glass itself gained, where undoing the defect shows a gain. If the Zr held all the change, its formal valence would be the charge plus 5. An atom's spin or share is that in its Voronoi cell.", "charges_tried": ["0", "−1", "−2"], "site": "6 of 6", "place_angstrom": [2.66, 8.62, 11.53], "bonds_of_the_Nb_that_was_there_in_r2scan": "O at 1.84, O at 1.87, O at 1.89, O at 1.99, O at 2.13, O at 2.41 Å", "the_host_cells_atoms_by_number_of_bonds_in_r2scan": {"Nb": {"5": 9, "6": 20, "7": 1}, "O": {"2": 53, "3": 22}}, "structure_before_relaxing_made_from_the_r2scan_host": {"lattice_angstrom": [[11.808, 0.078, 0.172], [0.081, 12.061, 0.189], [0.17, 0.193, 11.564]], "positions_angstrom": {"Nb1": [1.4, 2.1, 8.36], "Nb2": [10.5, 6.53, 1.92], "Nb3": [9.65, 1.28, 10.69], "Nb4": [4.35, 5.59, 1.29], "Nb5": [10.53, -0.18, 7.41], "Nb6": [7.25, 11.59, 5.54], "Nb7": [3.78, 3.42, 11.04], "Nb8": [8.13, 6.07, 8.19], "Nb9": [0.38, 10.86, 0.09], "Nb10": [7.42, 11.78, 2.17], "Nb11": [10.66, 3.67, 7.76], "Nb12": [3.9, 12.07, 6.89], "Nb13": [3.47, 6.8, 9.14], "Nb14": [1.7, 10.19, 8.16], "Nb15": [0.68, 6.82, 7.58], "Nb16": [5.21, 10.24, 10.02], "Nb17": [7.76, 9.81, 8.14], "Nb18": [9.31, 5.23, 4.68], "Nb19": [3.85, 11.84, 0.8], "Nb20": [2.68, 10.87, 4.25], "Nb21": [6.18, 6.66, 3.49], "Nb22": [5.4, 8.5, 6.5], "Nb23": [10.26, 8.27, 10.38], "Nb24": [0.39, 8.08, 4.06], "Nb25": [10.78, 11.49, 3.69], "Nb26": [6.91, 3.83, 10.69], "Nb27": [8.99, 3.09, 1.9], "Nb28": [7.23, 8.33, 1.03], "Nb29": [9.76, 2.01, 5.07], "O30": [9.65, 0.31, 9.01], "O31": [8.76, 11.16, 7.08], "O32": [6.53, 8.37, 2.99], "O33": [4.56, 5.55, 3.13], "O34": [7.86, 4.0, 0.78], "O35": [9.3, 9.25, 8.92], "O36": [8.95, 4.15, 8.1], "O37": [3.13, 1.52, 7.48], "O38": [3.54, 11.09, 2.6], "O39": [8.52, 8.05, 11.17], "O40": [2.12, 8.45, 7.82], "O41": [8.92, 11.32, 3.78], "O42": [4.06, 8.52, 9.94], "O43": [11.63, 10.32, 7.73], "O44": [5.38, 2.93, 10.02], "O45": [1.07, 11.57, 3.88], "O46": [8.59, 12.14, 0.4], "O47": [10.52, 1.47, 3.41], "O48": [10.65, 0.1, 5.48], "O49": [1.2, 9.24, 1.0], "O50": [8.76, 3.35, 3.97], "O51": [7.39, 7.77, 7.79], "O52": [10.42, 3.85, 5.63], "O53": [1.55, 10.18, 10.07], "O54": [5.68, 9.51, 8.2], "O55": [1.85, -0.2, 0.31], "O56": [0.6, 7.28, 5.76], "O57": [7.88, 1.55, 2.22], "O58": [11.63, 7.89, 9.05], "O59": [11.06, 9.59, 4.28], "O60": [0.93, 3.16, 7.03], "O61": [9.0, 7.5, 2.02], "O62": [0.61, 0.41, 8.04], "O63": [2.15, 5.81, 8.1], "O64": [5.83, 7.07, 5.28], "O65": [11.31, 5.48, 7.65], "O66": [4.27, 9.58, 5.63], "O67": [11.33, 2.8, 9.3], "O68": [7.06, 9.7, 6.09], "O69": [6.43, 11.58, 3.91], "O70": [2.22, 11.02, 6.42], "O71": [6.16, 9.24, 11.4], "O72": [7.09, 10.8, 9.58], "O73": [10.04, 2.34, 0.6], "O74": [3.72, 12.33, 5.03], "O75": [10.76, 6.7, 0.09], "O76": [7.69, 5.64, 3.65], "O77": [3.58, 10.91, 8.48], "O78": [8.21, 2.59, 10.23], "O79": [10.92, 9.77, 11.18], "O80": [10.13, 4.73, 2.36], "O81": [9.44, 6.61, 9.2], "O82": [2.89, 4.44, 0.81], "O83": [3.63, 1.73, 0.57], "O84": [8.56, 5.84, 6.23], "O85": [6.29, 6.77, 12.87], "O86": [10.43, 6.61, 4.22], "O87": [5.85, 12.08, 6.72], "O88": [8.09, 1.23, 5.4], "O89": [7.86, 10.03, 1.57], "O90": [5.8, 11.97, 1.4], "O91": [12.19, 7.25, 2.57], "O92": [4.55, 7.18, 7.61], "O93": [3.89, 10.16, 11.7], "O94": [3.44, 7.24, 1.1], "O95": [5.35, 4.08, 0.52], "O96": [11.53, 12.59, 11.05], "O97": [1.99, 9.0, 4.07], "O98": [11.13, 11.21, 1.91], "O99": [4.16, 5.46, 10.14], "O100": [2.41, 2.93, 9.84], "O101": [6.97, 5.29, 9.54], "O102": [1.99, 7.28, 10.41], "O103": [4.86, 12.02, 10.57], "O104": [10.28, 1.85, 7.01], "Zr105": [2.66, 8.62, 11.53]}}, "gap_in_hse06_ev": 4.32, "gap_in_r2scan_ev": 3.23, "levels": [{"charges": "0/−1", "above_valence_edge_in_hse06_ev": 0.97, "below_conduction_edge_in_hse06_ev": 3.34, "above_valence_edge_in_r2scan_ev": 0.31, "notes_on_hse06": ["Here the spin changes on the atoms beside the Zr, and hardly on the Zr itself."]}, {"charges": "−1/−2", "above_valence_edge_in_hse06_ev": 3.84, "below_conduction_edge_in_hse06_ev": 0.48, "above_valence_edge_in_r2scan_ev": 3.09, "notes_on_hse06": ["Here a carrier lies mainly on the film's atoms beyond the defect's first neighbours at charge −2, in a trap that the film has anyway or that the defect made."]}], "vertical_levels": [{"from_charge": "0", "to_charge": "−1", "above_valence_edge_in_hse06_ev": 2.65, "below_conduction_edge_in_hse06_ev": 1.67}], "states_in_hse06": [{"charge": "0", "unpaired_electrons": 1, "carriers": "on or beside the defect", "lowest_of_the_charges_tried_at_fermi_levels": "below 0.97 eV", "formation_energy_in_r2scan_ev": 0.66, "bonds_of_the_added_Zr": "O at 1.96, O at 2.00, O at 2.07, O at 2.09, O at 2.11, O at 2.33 Å", "atoms_with_most_spin": [{"atom": "O49", "spin": 0.84, "from_the_added_atom_angstrom": 2.1, "bonds": "Zr at 2.11, Nb at 2.13 Å"}, {"atom": "O55", "spin": 0.1, "from_the_added_atom_angstrom": 3.5, "bonds": "Nb at 1.86, Nb at 1.99 Å"}], "other_minima": [{"uncorrected_energy_over_this_in_hse06_ev": 0.71, "unpaired_electrons": 1}], "unpaired_electrons_tried_in_either_method": [1], "starts": {"HSE06": 3, "r²SCAN": 11}, "largest_force_ev_per_angstrom": 0.047, "relaxed_positions_of_atoms_that_moved_over_0.15_angstrom": {"O41": [8.99, 11.34, 3.64], "O49": [1.28, 9.42, 1.24], "O56": [0.46, 7.35, 5.76], "O63": [2.19, 5.87, 7.84], "O83": [3.62, 1.61, 0.46], "O91": [12.12, 7.45, 2.44], "O94": [3.41, 7.07, 1.05], "O99": [4.12, 5.27, 9.92], "O102": [2.0, 7.07, 10.24], "Zr105": [2.61, 8.53, 11.4]}}, {"charge": "−1", "unpaired_electrons": 0, "lowest_of_the_charges_tried_at_fermi_levels": "above 0.97 eV and below 3.84 eV", "formation_energy_in_r2scan_ev": 0.97, "correction_included_in_hse06_ev": 0.03, "bonds_of_the_added_Zr": "O at 1.98, O at 2.02, O at 2.07, O at 2.08, O at 2.14, O at 2.26 Å", "unpaired_electrons_tried_in_either_method": [0], "starts": {"HSE06": 1, "r²SCAN": 9}, "largest_force_ev_per_angstrom": 0.015, "relaxed_positions_of_atoms_that_moved_over_0.15_angstrom": {"Nb7": [3.89, 3.26, 11.02], "Nb9": [0.34, 10.74, 0.18], "Nb11": [10.81, 3.75, 7.79], "Nb13": [3.67, 6.64, 8.97], "Nb15": [0.88, 6.89, 7.83], "Nb19": [3.79, 11.64, 0.78], "Nb24": [0.32, 8.08, 4.3], "O36": [9.11, 4.25, 8.15], "O40": [2.04, 8.63, 7.65], "O42": [4.1, 8.38, 9.81], "O44": [5.52, 2.8, 10.01], "O56": [0.42, 7.29, 6.01], "O58": [11.59, 8.01, 9.14], "O63": [2.45, 5.88, 7.68], "O65": [11.56, 5.47, 8.01], "O75": [10.86, 6.87, 0.21], "O82": [2.95, 4.23, 0.77], "O83": [3.68, 1.55, 0.48], "O91": [12.15, 7.28, 2.81], "O92": [4.79, 7.14, 7.53], "O93": [3.83, 10.03, 11.63], "O94": [3.29, 6.98, 0.8], "O97": [1.93, 8.97, 4.28], "O99": [4.22, 5.29, 10.03], "O100": [2.53, 2.85, 9.76], "O102": [1.95, 7.07, 9.81], "O103": [4.88, 11.87, 10.58], "Zr105": [2.48, 8.5, 11.22]}}, {"charge": "−2", "unpaired_electrons": 1, "carriers": "some trapped elsewhere in the film", "lowest_of_the_charges_tried_at_fermi_levels": "above 3.84 eV", "formation_energy_in_r2scan_ev": 4.06, "correction_included_in_hse06_ev": 0.03, "bonds_of_the_added_Zr": "O at 1.98, O at 2.02, O at 2.08, O at 2.08, O at 2.13, O at 2.25 Å", "atoms_with_most_spin": [{"atom": "Nb6", "spin": 0.69, "from_the_added_atom_angstrom": 8.2, "bonds": "O at 1.83, O at 2.02, O at 2.03, O at 2.10, O at 2.19, O at 2.23 Å"}], "other_minima": [{"uncorrected_energy_over_this_in_hse06_ev": 0.24, "unpaired_electrons": 1}], "unpaired_electrons_tried_in_either_method": [1], "starts": {"HSE06": 2, "r²SCAN": 8}, "largest_force_ev_per_angstrom": 0.049, "relaxed_positions_of_atoms_that_moved_over_0.15_angstrom": {"Nb1": [1.56, 2.08, 8.25], "Nb4": [4.28, 5.52, 1.16], "Nb6": [7.41, 11.6, 5.44], "Nb7": [3.87, 3.25, 11.01], "Nb9": [0.32, 10.73, 0.15], "Nb11": [10.84, 3.74, 7.82], "Nb12": [4.03, 12.01, 6.82], "Nb13": [3.71, 6.64, 8.96], "Nb14": [1.69, 10.33, 8.08], "Nb15": [0.9, 6.89, 7.84], "Nb18": [9.17, 5.22, 4.77], "Nb19": [3.76, 11.63, 0.77], "Nb21": [6.05, 6.6, 3.41], "Nb24": [0.36, 8.12, 4.32], "O33": [4.44, 5.55, 3.01], "O36": [9.15, 4.25, 8.22], "O40": [2.05, 8.64, 7.64], "O42": [4.09, 8.39, 9.82], "O44": [5.5, 2.81, 10.01], "O49": [1.07, 9.18, 0.93], "O56": [0.43, 7.31, 6.01], "O58": [11.6, 8.02, 9.14], "O59": [11.06, 9.64, 4.42], "O63": [2.49, 5.88, 7.68], "O64": [5.58, 7.13, 5.12], "O65": [11.6, 5.48, 8.01], "O67": [11.53, 2.81, 9.27], "O75": [10.88, 6.93, 0.24], "O76": [7.54, 5.57, 3.73], "O79": [10.81, 9.88, 11.18], "O80": [10.12, 4.8, 2.21], "O82": [2.92, 4.23, 0.75], "O83": [3.65, 1.56, 0.48], "O84": [8.39, 5.76, 6.32], "O86": [10.25, 6.59, 4.32], "O88": [8.19, 1.36, 5.45], "O91": [12.13, 7.27, 2.86], "O92": [4.87, 7.11, 7.58], "O93": [3.82, 10.02, 11.63], "O94": [3.26, 6.98, 0.79], "O97": [1.97, 9.01, 4.27], "O99": [4.25, 5.32, 10.08], "O100": [2.54, 2.86, 9.73], "O102": [1.95, 7.07, 9.78], "Zr105": [2.46, 8.51, 11.19]}}], "notes_on_the_results": {"warnings": ["A later check found that this learned potential's quench tends to leave Nb₂O₅ too open. We haven't tested how that affects the defects."]}}